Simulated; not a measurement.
{"series": "Responses to fields and strains: ZnO with n Mg on cation sites, in a cell of 48 formula units, with the dopants in quasi-random arrangement 2, stress-free", "what_changes": "the number n", "about": "These values are gathered from the members' own records, and the series may have further members that aren't given here. A pair of members is compared in the methods that have both. The methods disagree on it if two put it in opposite orders, each by more than any stated margin, and it's otherwise too close to tell if one is within that margin. Signs are counted likewise. A percentage is null where the mean size is within the margin. Agreement between methods doesn't show that they're right.", "quantities": [{"quantity": "the wurtzite phase's static permittivity along c", "methods_and_checks": ["DFT, for one domain at 0 K, from structures that the learned potential PET-MAD proposed. Each functional has its own relaxations. Against measurements, the static permittivity of stress-free cells in r²SCAN+rVV10 had errors of +12 to +18% (2 values) in ZnO and its alloys."], "members": [{"member": "n = 0 (Zn48O48)", "r²SCAN+rVV10": 9.52, "r²SCAN": 9.65, "PBEsol": 10.86, "LDA": 10.11, "HSE06": 9.04}, {"member": "n = 12 (Zn36Mg12O48)", "r²SCAN+rVV10": 8.5, "r²SCAN": 8.6, "PBEsol": 9.38, "LDA": 8.81, "HSE06": 8.29}, {"member": "n = 24 (Zn24Mg24O48)", "r²SCAN+rVV10": 7.76, "r²SCAN": 7.83, "PBEsol": 8.43, "LDA": 7.98, "HSE06": 7.66}], "agreement": {"margin": 0.05, "all methods": {"on_each_member's_sign": {"agree": 3, "disagree": 0}, "on_each_pair's_order": {"agree": 3, "disagree": 0}}, "r²SCAN against r²SCAN+rVV10": {"on_each_member's_sign": {"agree": 3, "disagree": 0}, "on_each_pair's_order": {"agree": 3, "disagree": 0}, "mean_difference": 0.1, "mean_absolute_difference_as_percent_of_the_mean_size": 1.2, "mean_absolute_difference_in_changes_between_members_as_percent_of_their_mean_size": 3.4}, "PBEsol against r²SCAN+rVV10": {"on_each_member's_sign": {"agree": 3, "disagree": 0}, "on_each_pair's_order": {"agree": 3, "disagree": 0}, "mean_difference": 0.963, "mean_absolute_difference_as_percent_of_the_mean_size": 11.2, "mean_absolute_difference_in_changes_between_members_as_percent_of_their_mean_size": 38.1}, "LDA against r²SCAN+rVV10": {"on_each_member's_sign": {"agree": 3, "disagree": 0}, "on_each_pair's_order": {"agree": 3, "disagree": 0}, "mean_difference": 0.373, "mean_absolute_difference_as_percent_of_the_mean_size": 4.3, "mean_absolute_difference_in_changes_between_members_as_percent_of_their_mean_size": 21.0}, "HSE06 against r²SCAN+rVV10": {"on_each_member's_sign": {"agree": 3, "disagree": 0}, "on_each_pair's_order": {"agree": 3, "disagree": 0}, "mean_difference": -0.263, "mean_absolute_difference_as_percent_of_the_mean_size": 3.1, "mean_absolute_difference_in_changes_between_members_as_percent_of_their_mean_size": 21.6}}}, {"quantity": "the wurtzite phase's e33, in C/m²", "methods_and_checks": ["DFT, for one domain at 0 K, from structures that the learned potential PET-MAD proposed. Each functional has its own relaxations. Against measurements, the constants e of stress-free cells in r²SCAN+rVV10 had errors of +9 to +43% (3 values) in ZnO and its alloys."], "members": [{"member": "n = 0 (Zn48O48)", "r²SCAN+rVV10": 1.33, "r²SCAN": 1.26, "PBEsol": 1.25, "LDA": 1.32, "HSE06": 1.16}, {"member": "n = 12 (Zn36Mg12O48)", "r²SCAN+rVV10": 1.41, "r²SCAN": 1.35, "PBEsol": 1.34, "LDA": 1.4, "HSE06": 1.27}, {"member": "n = 24 (Zn24Mg24O48)", "r²SCAN+rVV10": 1.54, "r²SCAN": 1.48, "PBEsol": 1.48, "LDA": 1.56, "HSE06": 1.41}], "agreement": {"margin": 0.015, "all methods": {"on_each_member's_sign": {"agree": 3, "disagree": 0}, "on_each_pair's_order": {"agree": 3, "disagree": 0}}, "r²SCAN against r²SCAN+rVV10": {"on_each_member's_sign": {"agree": 3, "disagree": 0}, "on_each_pair's_order": {"agree": 3, "disagree": 0}, "mean_difference": -0.0633, "mean_absolute_difference_as_percent_of_the_mean_size": 4.4, "mean_absolute_difference_in_changes_between_members_as_percent_of_their_mean_size": 4.8}, "PBEsol against r²SCAN+rVV10": {"on_each_member's_sign": {"agree": 3, "disagree": 0}, "on_each_pair's_order": {"agree": 3, "disagree": 0}, "mean_difference": -0.07, "mean_absolute_difference_as_percent_of_the_mean_size": 4.9, "mean_absolute_difference_in_changes_between_members_as_percent_of_their_mean_size": 9.5}, "LDA against r²SCAN+rVV10": {"on_each_member's_sign": {"agree": 3, "disagree": 0}, "on_each_pair's_order": {"agree": 3, "disagree": 0}, "mean_difference": 0.0, "mean_absolute_difference_as_percent_of_the_mean_size": 0.9, "mean_absolute_difference_in_changes_between_members_as_percent_of_their_mean_size": 14.3}, "HSE06 against r²SCAN+rVV10": {"on_each_member's_sign": {"agree": 3, "disagree": 0}, "on_each_pair's_order": {"agree": 3, "disagree": 0}, "mean_difference": -0.147, "mean_absolute_difference_as_percent_of_the_mean_size": 10.3, "mean_absolute_difference_in_changes_between_members_as_percent_of_their_mean_size": 19.0}}}, {"quantity": "the wurtzite phase's d33 with its plane clamped, in pm/V", "methods_and_checks": ["DFT, for one domain at 0 K, from structures that the learned potential PET-MAD proposed. Each functional has its own relaxations. Against measurements, the constants d of stress-free cells in r²SCAN+rVV10 had errors of +71 to +122% (2 values) in ZnO and its alloys."], "members": [{"member": "n = 0 (Zn48O48)", "r²SCAN+rVV10": 5.95, "r²SCAN": 5.71, "PBEsol": 5.75, "LDA": 5.51, "HSE06": 5.3}, {"member": "n = 12 (Zn36Mg12O48)", "r²SCAN+rVV10": 6.89, "r²SCAN": 6.63, "PBEsol": 6.78, "LDA": 6.52, "HSE06": 6.23}, {"member": "n = 24 (Zn24Mg24O48)", "r²SCAN+rVV10": 8.46, "r²SCAN": 8.06, "PBEsol": 8.48, "LDA": 8.29, "HSE06": 7.63}], "agreement": {"margin": 0.05, "all methods": {"on_each_member's_sign": {"agree": 3, "disagree": 0}, "on_each_pair's_order": {"agree": 3, "disagree": 0}}, "r²SCAN against r²SCAN+rVV10": {"on_each_member's_sign": {"agree": 3, "disagree": 0}, "on_each_pair's_order": {"agree": 3, "disagree": 0}, "mean_difference": -0.3, "mean_absolute_difference_as_percent_of_the_mean_size": 4.2, "mean_absolute_difference_in_changes_between_members_as_percent_of_their_mean_size": 6.4}, "PBEsol against r²SCAN+rVV10": {"on_each_member's_sign": {"agree": 3, "disagree": 0}, "on_each_pair's_order": {"agree": 3, "disagree": 0}, "mean_difference": -0.0967, "mean_absolute_difference_as_percent_of_the_mean_size": 1.5, "mean_absolute_difference_in_changes_between_members_as_percent_of_their_mean_size": 8.8}, "LDA against r²SCAN+rVV10": {"on_each_member's_sign": {"agree": 3, "disagree": 0}, "on_each_pair's_order": {"agree": 3, "disagree": 0}, "mean_difference": -0.327, "mean_absolute_difference_as_percent_of_the_mean_size": 4.6, "mean_absolute_difference_in_changes_between_members_as_percent_of_their_mean_size": 10.8}, "HSE06 against r²SCAN+rVV10": {"on_each_member's_sign": {"agree": 3, "disagree": 0}, "on_each_pair's_order": {"agree": 3, "disagree": 0}, "mean_difference": -0.713, "mean_absolute_difference_as_percent_of_the_mean_size": 10.0, "mean_absolute_difference_in_changes_between_members_as_percent_of_their_mean_size": 7.2}}}, {"quantity": "the wurtzite phase's thickness coupling kt², in %", "methods_and_checks": ["DFT, for one domain at 0 K, from structures that the learned potential PET-MAD proposed. Each functional has its own relaxations. This quantity wasn't checked against measurements in ZnO."], "members": [{"member": "n = 0 (Zn48O48)", "r²SCAN+rVV10": 8.6, "r²SCAN": 7.8, "PBEsol": 6.9, "LDA": 7.5, "HSE06": 7.1}, {"member": "n = 12 (Zn36Mg12O48)", "r²SCAN+rVV10": 11.4, "r²SCAN": 10.5, "PBEsol": 9.8, "LDA": 10.5, "HSE06": 9.7}, {"member": "n = 24 (Zn24Mg24O48)", "r²SCAN+rVV10": 15.9, "r²SCAN": 14.6, "PBEsol": 14.4, "LDA": 15.4, "HSE06": 13.7}], "agreement": {"margin": 0.15, "all methods": {"on_each_member's_sign": {"agree": 3, "disagree": 0}, "on_each_pair's_order": {"agree": 3, "disagree": 0}}, "r²SCAN against r²SCAN+rVV10": {"on_each_member's_sign": {"agree": 3, "disagree": 0}, "on_each_pair's_order": {"agree": 3, "disagree": 0}, "mean_difference": -1.0, "mean_absolute_difference_as_percent_of_the_mean_size": 8.4, "mean_absolute_difference_in_changes_between_members_as_percent_of_their_mean_size": 6.8}, "PBEsol against r²SCAN+rVV10": {"on_each_member's_sign": {"agree": 3, "disagree": 0}, "on_each_pair's_order": {"agree": 3, "disagree": 0}, "mean_difference": -1.6, "mean_absolute_difference_as_percent_of_the_mean_size": 13.4, "mean_absolute_difference_in_changes_between_members_as_percent_of_their_mean_size": 2.7}, "LDA against r²SCAN+rVV10": {"on_each_member's_sign": {"agree": 3, "disagree": 0}, "on_each_pair's_order": {"agree": 3, "disagree": 0}, "mean_difference": -0.833, "mean_absolute_difference_as_percent_of_the_mean_size": 7.0, "mean_absolute_difference_in_changes_between_members_as_percent_of_their_mean_size": 8.2}, "HSE06 against r²SCAN+rVV10": {"on_each_member's_sign": {"agree": 3, "disagree": 0}, "on_each_pair's_order": {"agree": 3, "disagree": 0}, "mean_difference": -1.8, "mean_absolute_difference_as_percent_of_the_mean_size": 15.0, "mean_absolute_difference_in_changes_between_members_as_percent_of_their_mean_size": 9.6}}}, {"quantity": "the wurtzite phase's C33, in GPa", "methods_and_checks": ["DFT, for one domain at 0 K, from structures that the learned potential PET-MAD proposed. Each functional has its own relaxations. Against measurements, the stiffness of stress-free cells in r²SCAN+rVV10 had errors of −19 to +14% (5 values) in ZnO and its alloys."], "members": [{"member": "n = 0 (Zn48O48)", "r²SCAN+rVV10": 223.0, "r²SCAN": 221.0, "PBEsol": 217.0, "LDA": 239.0, "HSE06": 219.0}, {"member": "n = 12 (Zn36Mg12O48)", "r²SCAN+rVV10": 204.0, "r²SCAN": 203.0, "PBEsol": 197.0, "LDA": 215.0, "HSE06": 204.0}, {"member": "n = 24 (Zn24Mg24O48)", "r²SCAN+rVV10": 182.0, "r²SCAN": 183.0, "PBEsol": 175.0, "LDA": 188.0, "HSE06": 185.0}], "agreement": {"margin": 1.5, "all methods": {"on_each_member's_sign": {"agree": 3, "disagree": 0}, "on_each_pair's_order": {"agree": 3, "disagree": 0}}, "r²SCAN against r²SCAN+rVV10": {"on_each_member's_sign": {"agree": 3, "disagree": 0}, "on_each_pair's_order": {"agree": 3, "disagree": 0}, "mean_difference": -0.667, "mean_absolute_difference_as_percent_of_the_mean_size": 0.7, "mean_absolute_difference_in_changes_between_members_as_percent_of_their_mean_size": 7.3}, "PBEsol against r²SCAN+rVV10": {"on_each_member's_sign": {"agree": 3, "disagree": 0}, "on_each_pair's_order": {"agree": 3, "disagree": 0}, "mean_difference": -6.67, "mean_absolute_difference_as_percent_of_the_mean_size": 3.3, "mean_absolute_difference_in_changes_between_members_as_percent_of_their_mean_size": 2.4}, "LDA against r²SCAN+rVV10": {"on_each_member's_sign": {"agree": 3, "disagree": 0}, "on_each_pair's_order": {"agree": 3, "disagree": 0}, "mean_difference": 11.0, "mean_absolute_difference_as_percent_of_the_mean_size": 5.4, "mean_absolute_difference_in_changes_between_members_as_percent_of_their_mean_size": 24.4}, "HSE06 against r²SCAN+rVV10": {"on_each_member's_sign": {"agree": 3, "disagree": 0}, "on_each_pair's_order": {"agree": 3, "disagree": 0}, "mean_difference": -0.333, "mean_absolute_difference_as_percent_of_the_mean_size": 1.1, "mean_absolute_difference_in_changes_between_members_as_percent_of_their_mean_size": 17.1}}}]}